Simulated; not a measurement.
{"series": "V in the voids of amorphous Ti–Si–N with 43 to 50% N", "what_changes": "the share of Si", "about": "These values are gathered from the members' own records, and the series may have further members that aren't given here. A pair of members is compared in the methods that have both. The methods disagree on it if two put it in opposite orders, each by more than any stated margin, and it's otherwise too close to tell if one is within that margin. Signs are counted likewise. A percentage is null where the mean size is within the margin. Agreement between methods doesn't show that they're right.", "quantities": [{"quantity": "the mean solution energy of an extra atom that was put into a void, against its element, in eV", "methods_and_checks": ["Plane-wave PAW DFT, on paths that a learned potential proposed, in cells of 100 to 120 atoms that learned potentials quenched. The other methods are single points on them, and PBEsol's and RPBE's are scaled to their own volumes. This missed its check. It rests on three loose measurements of Cu's activation energy, with a mark of 25% on average. The last probably includes the energy of solution, and our mean top over the element is 58% under it. We found no value that we could use for amorphous Ta–N, Ta–Si–N, Ti–Si–N, W–N or a carbide. In 32 scored cases in metallic glasses the same barrier was on average 53% off, and too low in all. So these single hops' barriers and rates shouldn't be taken for those of long-range diffusion. No solution energy was checked. Sites differ, so in nitrides and carbides a case's mean solution energy has a standard error of about 0.24 eV (34% of its typical size), and its mean barrier one of 0.23 eV (18%). In other hosts those are 0.16 eV (26%) and 0.18 eV (16%)."], "members": [{"member": "amorphous TiN", "note": "Its record has doubts on 2 of 4 places.", "r²SCAN": -0.14, "PBEsol": -0.6, "RPBE": -0.05}, {"member": "amorphous Ti₄₂Si₈N₅₀", "r²SCAN": -0.56, "PBEsol": -0.85, "RPBE": -0.3}, {"member": "amorphous Ti₃₅Si₂₂N₄₃"}]}, {"quantity": "the mean barrier of the lowest single hop that was found from where it came to rest, in eV", "methods_and_checks": ["Plane-wave PAW DFT, on paths that a learned potential proposed, in cells of 100 to 120 atoms that learned potentials quenched. The other methods are single points on them, and PBEsol's and RPBE's are scaled to their own volumes. This missed its check. It rests on three loose measurements of Cu's activation energy, with a mark of 25% on average. The last probably includes the energy of solution, and our mean top over the element is 58% under it. We found no value that we could use for amorphous Ta–N, Ta–Si–N, Ti–Si–N, W–N or a carbide. In 32 scored cases in metallic glasses the same barrier was on average 53% off, and too low in all. So these single hops' barriers and rates shouldn't be taken for those of long-range diffusion. No solution energy was checked. Sites differ, so in nitrides and carbides a case's mean solution energy has a standard error of about 0.24 eV (34% of its typical size), and its mean barrier one of 0.23 eV (18%). In other hosts those are 0.16 eV (26%) and 0.18 eV (16%)."], "members": [{"member": "amorphous TiN", "note": "Its record has doubts on 2 of 4 places.", "r²SCAN": 1.89, "PBEsol": 1.91, "RPBE": 1.81}, {"member": "amorphous Ti₄₂Si₈N₅₀", "r²SCAN": 1.34, "PBEsol": 1.59, "RPBE": 1.43}, {"member": "amorphous Ti₃₅Si₂₂N₄₃"}]}, {"quantity": "the mean energy at that hop's top, against the guest's element, in eV", "methods_and_checks": ["Plane-wave PAW DFT, on paths that a learned potential proposed, in cells of 100 to 120 atoms that learned potentials quenched. The other methods are single points on them, and PBEsol's and RPBE's are scaled to their own volumes. This missed its check. It rests on three loose measurements of Cu's activation energy, with a mark of 25% on average. The last probably includes the energy of solution, and our mean top over the element is 58% under it. We found no value that we could use for amorphous Ta–N, Ta–Si–N, Ti–Si–N, W–N or a carbide. In 32 scored cases in metallic glasses the same barrier was on average 53% off, and too low in all. So these single hops' barriers and rates shouldn't be taken for those of long-range diffusion. No solution energy was checked. Sites differ, so in nitrides and carbides a case's mean solution energy has a standard error of about 0.24 eV (34% of its typical size), and its mean barrier one of 0.23 eV (18%). In other hosts those are 0.16 eV (26%) and 0.18 eV (16%)."], "members": [{"member": "amorphous TiN", "note": "Its record has doubts on 2 of 4 places.", "r²SCAN": 1.75, "PBEsol": 1.31, "RPBE": 1.76}, {"member": "amorphous Ti₄₂Si₈N₅₀", "r²SCAN": 0.78, "PBEsol": 0.74, "RPBE": 1.13}, {"member": "amorphous Ti₃₅Si₂₂N₄₃"}]}]}